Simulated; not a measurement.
{"formula": "B4C", "space_group": "R-3m", "property": "relaxed structure and ground state", "method": {"name": "r²SCAN-L", "program": "VASP 6.6.1", "in_general": "The crystal is relaxed with density functional theory in VASP, a plane-wave PAW code, using r²SCAN-L, a meta-GGA functional that takes the density's Laplacian in place of the orbitals' kinetic energy, with spin. DFT starts from a learned potential's guess (PET-MAD or PET-OMat) where that lies near the starting structure, and from the starting structure too where the guess goes far. A few collinear magnetic orders are tried wherever a moment survives, and the relaxation keeps the starting symmetry unless such an order lowers it. All this is at 0 K, for perfectly ordered crystals, without zero-point energy, spin–orbit coupling, a Hubbard U or long-range dispersion forces. VASP gives the energies, forces and stresses, and our own optimiser moves the atoms and the cell, with the stress corrected for the finite cutoff. With moments it converges badly in VASP at these settings. In our tests on 16 small magnets a tenth of its runs failed, and only four crystals had a result after four or more hours on 16 CPUs. Four elements that it doesn't take here converged in it to energies that seem too low by over 0.1 eV per atom, and a compound could do the same.", "caveats": ["In our tests this functional took one or more elements, which it isn't run on, to energies that seem too low by over 0.1 eV per atom. A compound could do the same.", "This is the ideal B₁₂(CCC) structure that was first published. Real boron carbide has mostly B₁₁C icosahedra and C–B–C chains, and a model of that is calculated apart."]}, "values": {"volume_Å3_per_atom": 7.39, "density_g_per_cm3": 2.48, "formation_energy_eV_per_atom": -0.046, "band_gap_eV": 1.64, "least_direct_gap_eV": 1.68, "magnetic_order": "none"}, "structure": {"cell": {"a": 5.635, "c": 12.094}, "sites": [["B", "18h", 0.1081, 0.8919, 0.386], ["B", "18h", 0.166, 0.834, 0.1405], ["C", "3a", 0, 0, 0], ["C", "6c", 0, 0, 0.1099]], "relaxed_in": "r²SCAN-L", "starting_structure": "a calculated one from the Materials Project", "before_relaxation": {"space_group": "R-3m", "cell": {"a": 5.634, "c": 12.077}, "sites": [["B", "18h", 0.108, 0.892, 0.3861], ["B", "18h", 0.1659, 0.8341, 0.1405], ["C", "3a", 0, 0, 0], ["C", "6c", 0, 0, 0.1099]]}}, "notes_on_the_results": {"notes": ["Relaxed B₄C: space group R-3m, 15 atoms in the primitive cell, 7.39 Å³ per atom, 2.48 g/cm³", "Neighbours: B1 has 6 B (1 at 1.71, 3 at 1.79 and 2 at 1.83 Å). B2 has 1 C at 1.66 Å and 5 B (2 at 1.75 and 3 at 1.79 Å). C1 has 2 C at 1.33 Å (180° apart). C2 has 1 C at 1.33 Å and 3 B at 1.66 Å.", "Formation energy: −0.046 eV per atom, from α-rhombohedral B (space group R-3m) and graphite (space group P6_3/mmc).", "Magnetism: no moments survive from a start with parallel spins.", "Band gap (r²SCAN-L): 1.64 eV, indirect, from a point near k = (0.33, 0, 0.29) to a point near k = (0.54, 0, 0.17). At their nearest, the two edges' k-points lie 0.28 Å⁻¹ apart. The least direct gap is 1.68 eV, at the zone-boundary point k = (0.5, 0, 0.5). Here k is in the reciprocal axes of the conventional cell."]}, "run_times": {"this_calculation": ["The learned potential PET-MAD, first guess at the structure, which DFT may not use (15 atoms): 11 s on 4 vCPUs (AMD EPYC).", "VASP, r²SCAN-L single point, 2 runs (15 atoms): 46 s (50 k-points, spin-polarised, light settings) and 72 s (243 k-points) on 4 vCPUs.", "The learned potential PET-OMat, finite-difference Hessian to precondition DFT's relaxation (15 atoms): 10 s on 4 vCPUs (AMD EPYC).", "VASP, r²SCAN-L relaxation (15 atoms, 50 k-points, 3 steps): 2.4 min on 4 vCPUs (AMD EPYC).", "VASP, r²SCAN-L single point with band energies (15 atoms, 80 k-points, bands at 109 k-points): 2.2 min on 4 vCPUs (Intel Xeon).", "Together these used 28 vCPU-minutes."]}}